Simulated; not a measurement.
{"formula": "Cd2CoBr6", "space_group": "P-31m", "property": "relaxed structure and formation energy", "method": {"name": "r²SCAN+U+rVV10 (U = 2.3 eV on Co)", "program": "dft", "known_error": "On oxides and halides with a U in our tests, it missed measured formation enthalpies by 0.03 eV per atom and volumes by 2% on average. Its competing phases and elements may have used any of our builds. Put on one zero, their energies agreed within 0.13 meV per atom in nine of ten, but about one magnetic run in fifty ended in another state."}, "notes": ["The hull is built from a list of measured and predicted phases of these elements, in the same method. Most of those were relaxed by a learned potential and then loosely by DFT, which in a few left the potential's cell as it was.", "The energies of the metals with a U, and of O₂, F₂ and Cl₂, each have a shift that is fitted to measured formation enthalpies.", "The formation energy is relative to hcp Cd, Co's fitted energy and solid Br₂.", "Our list of phases has no other structure of this formula, so none was compared.", "Its gap is called direct or indirect in the zone of the magnetic cell, which is twice as large as the crystal's primitive cell and folds its bands.", "In our tests on five chlorides and bromides, the gap in r²SCAN with a U was up to 1.5 eV too narrow.", "r²SCAN+U+rVV10 can choose the wrong magnetic order, or give one to a crystal that really has none."], "caution": "Some of these results are doubtful; see the notes after them.", "values": {"formation_energy_eV_per_atom": -0.916, "energy_above_hull_meV_per_atom": 9, "band_gap_eV": 2.75, "gap_is_direct": true, "least_direct_gap_eV": 2.75, "density_g_per_cm3": 5.11, "volume_Å3_per_atom": 27.53, "magnetic_order": "antiferromagnetic", "kind_of_order_is_decided_in_this_method": true, "net_moment_μB_per_formula_unit": 0.0, "dimensions_of_bonding": 2, "is_polar": false, "nearest_neighbours_Å": {"Co–Br": 2.63, "Cd–Br": 2.77}, "neighbours": {"Cd": "6 Br at 2.77 Å [CdBr₆ octahedron, angles 84 to 93°]", "Co": "6 Br at 2.63 Å [CoBr₆ octahedron]", "Br": "1 Co at 2.63 Å and 2 Cd at 2.77 Å"}, "shortest_distances_of_other_pairs_Å": {"Cd–Cd": 3.91, "Cd–Co": 3.91}, "lowest_mixture_of_other_formulas": [{"formula": "CdBr2", "space_group": "P6_3mc", "share_of_atoms": 0.667, "formation_energy_eV_per_atom": -1.048, "structure_is_from": "the Materials Project"}, {"formula": "CoBr2", "space_group": "P-3m1", "share_of_atoms": 0.333, "formation_energy_eV_per_atom": -0.679, "structure_is_from": "the Materials Project"}], "energy_above_that_mixture_meV_per_atom": 9}, "structure": {"cell": {"a": 6.776, "c": 6.232}, "sites": [["Cd", "2c", "1/3", "2/3", 0], ["Co", "1a", 0, 0, 0], ["Br", "6k", 0.3164, 0, 0.2432]], "relaxed_in": "r²SCAN+U+rVV10 (U = 2.3 eV on Co)", "before_relaxation": {"source": "a calculated one, made by putting other elements into a structure from the Materials Project or the Crystallography Open Database and relaxing it with the learned potential PET-OMat", "space_group": "P-31m", "cell": {"a": 6.889, "c": 6.707}, "sites": [["Cd", "2c", "1/3", "2/3", 0], ["Co", "1a", 0, 0, 0], ["Br", "6k", 0.3111, 0, 0.2249]]}}, "notes_on_the_results": {"notes": ["DFT reaches this structure both by itself and after a learned potential has taken the relaxation's first steps. No distortion of lower symmetry was looked for, except any that an order of spins or orbitals brings, so the crystal may be unstable against one.", "Through its 6 Br, Cd shares edges with 3 Cd and 3 Co. Through its 6 Br, Co shares edges with 6 Cd.", "The strongest bonds, judged by their lengths, form layers, and the shortest contact between those is Br–Br at 3.85 Å.", "Occupations of the d shells' natural orbitals, out of 1 for each spin, with U = 2.3 eV on Co: Co, majority 1.00 × 5 and minority 0.99 × 2, 0.15 × 2, 0.03.", "The electrons with a U may settle in several states, and this is the lowest that a search found in this cell."]}, "run_times": {"relaxation_and_ground_state": ["r²SCAN+U+rVV10 single point, 12 runs: from 8 s (9 atoms, 4×4×4 k-mesh, light settings) to 29 s (9 atoms, 4×4×4 k-mesh, spin-polarised) on 4 vCPUs (Intel Xeon), summing to 3.8 min.", "r²SCAN+U+rVV10 single point, 7 runs (spin-polarised, light settings): from 8 s (18 atoms, 32 k-points) to 27 s (18 atoms, 96 k-points) on 16 vCPUs, summing to 1.8 min.", "r²SCAN+U+rVV10 search for the lowest filling of the orbitals, 3 runs (12 k-points, spin-polarised, light settings): from 26 s (18 atoms) to 76 s (9 atoms) on 4 vCPUs (Intel Xeon), summing to 2.7 min.", "r²SCAN+U+rVV10 relaxation, 4 runs (spin-polarised): from 11 s (9 atoms, 4×4×4 k-mesh, 4 steps) to 22 s (9 atoms, 48 k-points, 8 steps) on 16 vCPUs (Intel Xeon), summing to 66 s.", "r²SCAN+U+rVV10 relaxation, 2 runs (9 atoms, spin-polarised): 12 s (36 k-points, 2 steps) and 18 s (3×3×3 k-mesh, 5 steps) on 4 vCPUs (Intel Xeon).", "r²SCAN+U+rVV10 single point with band energies, 2 runs (18 atoms, 75 k-points, spin-polarised): 22 s (bands at 19 k-points) and 23 s (bands at 25 k-points) on 16 vCPUs (Intel Xeon).", "Together these used 86 vCPU-minutes."]}}